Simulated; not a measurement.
{"formula": "Mg2RhZn", "space_group": "Cmcm", "property": "plasma frequency and Fermi velocity", "method": {"name": "r²SCAN", "program": "The DFT code and BoltzTraP2 26.3.1", "known_error": "In our tests on 28 metals, its plasma frequencies missed the measured ones by 13% in the median and were mostly too high, most of all in the magnets Fe and FeSn, at 1.7 and 2.6 times the measured."}, "notes": ["BoltzTraP2 interpolated the bands from 13413 irreducible k-points. The sums over the Fermi surface are at 300 K, without spin–orbit coupling. The plasma frequency is Drude's, unscreened. All electrons are taken to have one mean free path λ, which isn't calculated. Correlations that make electrons heavier are left out."], "values": {"plasma_frequency_eV": 4.72, "rms_fermi_velocity_1e5_m_per_s": 6.53, "resistivity_times_mean_free_path_1e-16_ohm_m2": 15.2, "lowest_plasma_frequency_eV": 3.49, "highest_plasma_frequency_eV": 5.31, "resistivity_times_mean_free_path_along_best_axis_1e-16_ohm_m2": 12.4, "resistivity_times_mean_free_path_along_worst_axis_1e-16_ohm_m2": 25.7}, "structure": {"cell": {"a": 8.041, "b": 6.764, "c": 4.872}, "sites": [["Mg", "8g", 0.1827, 0.3477, 0.25], ["Rh", "4c", 0, 0.6769, 0.25], ["Zn", "4a", 0, 0, 0]], "relaxed_in": "r²SCAN", "starting_structure": "a calculated one from the Open Quantum Materials Database"}, "ground_state": {"method": "r²SCAN", "program": "dft", "energy_above_hull_meV_per_atom": 0, "magnetic_order": "none"}, "notes_on_the_results": {"notes": ["The plasma frequency is 5.31 eV along a, 5.15 along c and 3.49 along b, with a root mean square of 4.72. On their own k-mesh, these sums have 0.33 states per eV and atom at the Fermi level.", "The resistivity times λ is 12.4 × 10⁻¹⁶ Ω m² along a, 12.7 along c and 25.7 along b, with a harmonic mean of 15.2."]}, "run_times": {"this_property": ["r²SCAN single point with band energies (8 atoms, 336 k-points, bands at 106 k-points): 21 s on 4 vCPUs (AMD EPYC).", "r²SCAN single point with band energies, 18 runs (8 atoms, 336 k-points): from 11 s (bands at 275 k-points) to 37 s (bands at 1,800 k-points) on 16 vCPUs (AMD EPYC), summing to 5.3 min.", "BoltzTraP2, band interpolation and Boltzmann transport, 4 runs (8 atoms): from 7 s (6 bands, 678 irreducible k-points) to 19 s (6 bands, 1,800 irreducible k-points) on 4 vCPUs (AMD EPYC), summing to 42 s.", "BoltzTraP2, band interpolation and Boltzmann transport, 2 runs (8 atoms, 6 bands): 73 s (4,810 irreducible k-points) and 12 min (13,413 irreducible k-points) on 32 vCPUs (Intel Xeon).", "Together these used 8.4 vCPU-hours."]}}